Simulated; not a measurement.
{"formula": "FeNi2Cu", "space_group": "I4/mmm", "property": "Bader charges", "method": {"name": "r²SCAN, with Bader's analysis of the density", "program": "our DFT code", "known_error": "In our tests on over 100 crystals, our DFT code's and VASP's mean charges of an element differed by 0.01 e in the median, and by about 0.3 e at most, in perchlorates, where our DFT code's match a calculation with all the electrons."}, "notes": ["A Bader charge is not an oxidation state: in a salt it's usually smaller, and in an alloy it also counts how the atoms share the space.", "Our own script averages the atoms' charges, and gives any maximum of the density on a bond between two like atoms of a non-metal or metalloid to those atoms.", "Electrons between the atoms, as in an electride, count as an atom's unless the density has a maximum there.", "The remaining notes are on the crystal's structure and ground state.", "r²SCAN puts the magnetic metals Cr, Fe and Co too low in energy beside many of their compounds, so one that has been made can seem unstable, most of all where that element is among its competing phases.", "r²SCAN can give a metal moments that are too large, or that the real one lacks, and can choose the wrong order."], "values": {"mean_charges_e": {"Fe": 0.49, "Ni": -0.2, "Cu": -0.09}, "mean_basin_volumes_Å3": {"Fe": 10.4, "Ni": 11.4, "Cu": 11.0}}, "structure": {"cell": {"a": 3.621, "c": 6.747}, "sites": [["Fe", "2a", 0, 0, 0], ["Ni", "4d", 0, 0.5, 0.25], ["Cu", "2b", 0, 0, 0.5]], "relaxed_in": "r²SCAN", "starting_structure": "a calculated one from the Alexandria database"}, "ground_state": {"method": "r²SCAN", "program": "our DFT code", "energy_above_hull_meV_per_atom": 39, "magnetic_order": "ferromagnetic"}, "run_times": {"this_property": ["Our DFT code, r²SCAN single point with Bader charges (4 atoms, 4,800 k-points, spin-polarised): 76 s on 4 vCPUs (AMD EPYC)."]}}